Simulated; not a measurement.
{"formula": "Na3AsS3", "space_group": "P2_13", "property": "doping limits", "method": {"name": "r²SCAN supercells of the charged native defects, at one k-point, corrected for their size, and set against HSE06's band edges", "program": "VASP 6.6.1, with our DFT code for the band edges and the permittivity, and pydefect 0.10.1 for the correction", "known_error": "Where two crystals' limits differed by 0.75 eV or more, the one with the lower value had reached the higher measured carrier density in 26 of 26 p-type pairs, mostly against three oxides, and 36 of 47 n-type ones, and in wide gaps the limits can be too hopeful by 0.7 eV or more."}, "notes": ["A limit is the Fermi level at which the first of these native defects costs nothing, and says nothing of whether a dopant dissolves or is shallow.", "The remaining notes are on the crystal's structure and ground state.", "The gap in r²SCAN is typically 20 to 30% too narrow, by our tests."], "caution": "Some of these results are doubtful; see the notes after them.", "structure": {"cell": {"a": 8.533}, "sites": [["Na", "4a", 0.0814, 0.0814, 0.0814], ["Na", "4a", 0.3115, 0.3115, 0.3115], ["Na", "4a", 0.8183, 0.8183, 0.8183], ["As", "4a", 0.5278, 0.5278, 0.5278], ["S", "12b", 0.0016, 0.2245, 0.3948]], "relaxed_in": "r²SCAN", "starting_structure": "a measured one from the Crystallography Open Database"}, "values": {"host_band_gap_eV": 3.43, "p_type_limit_above_valence_band_eV": 0.16, "n_type_limit_below_conduction_band_eV": 1.16, "growth_for_these_limits": "the best for each doping", "are_only_lower_bounds": true}, "ground_state": {"method": "r²SCAN", "program": "our DFT code", "energy_above_hull_meV_per_atom": 0, "magnetic_order": "none"}, "notes_on_the_results": {"notes": ["The limits are from vacancies of Na, As and S; the vacancy of a whole AsS₃ ion; interstitial Na, As and S; the antisites S on Na, S on As, Na on S, As on Na, Na on As and As on S. Net charges are in brackets, with any spin. With its electrons paired, each is taken at its usual charges, or, if it has none, at growing charges of both signs, up to one that is too great for it, and beyond 4 only as far as its ions' full charges lead. Unpaired electrons are tried where one of those states has a level for them. A listed state needn't be the defect's stable one anywhere in the gap, and at a high charge may include carriers that the host traps beside it. No molecular ion was calculated as an interstitial. The supercell has 56 atoms, and its images lie 12.1 Å apart. There, at one mean-value k-point, away from Γ, VASP relaxed 81 defect structures with PBEsol, and then, with r²SCAN, each defect's best at each charge that it held. A relaxation stops, often at its first step in the second functional, once it is predicted to gain under 4 meV more in the first or 8 meV in the second, and that gain is counted. One that runs out of steps may have up to 50 meV left. The size correction (after Kumagai and Oba) uses a static permittivity of 9.9.", "Aligned by the mean electrostatic potential, HSE06's valence-band top lies 0.34 eV below r²SCAN's, and its conduction-band bottom 0.21 eV above r²SCAN's, whose gap is 2.88 eV with the supercell's settings. The chemical potentials are bounded by the crystal's competing phases, calculated in our DFT code with r²SCAN at 0 K. Any lower form of its own formula is ignored.", "p-type limit: 0.16 eV, counted from the valence-band top into the gap. With the Fermi level there, the S vacancy (2+), S on As (+) and As on Na (2+) cost nothing. This is in the growth that favours p-type doping most, with chemical potentials, counted from the elements at 0 K, of −1.73 eV for Na, −0.70 eV for As and −0.41 eV for S.", "In that growth, with the Fermi level at the valence-band top, the formation energies, in the order in which the donors would pin it, are −0.31 eV for the S vacancy (2+), −0.16 eV for S on As (+), −0.31 eV for As on Na (2+), −0.04 eV for the AsS₃ vacancy (3+), 0.16 eV for Na on S (2+, spin 1/2), 0.10 eV for interstitial Na (+), 0.33 eV for Na on S (3+), 0.56 eV for As on Na (4+), 0.14 eV for the S vacancy (+, spin 1/2), 0.73 eV for As on Na (3+, spin 1/2), 0.90 eV for interstitial As (3+), 1.06 eV for S on Na (3+), 0.76 eV for S on Na (2+, spin 1/2), 1.54 eV for S on Na (4+, spin 1/2), 1.37 eV for interstitial As (2+, spin 1/2), 0.97 eV for S on Na (+), 1.15 eV for As on Na (+, spin 1/2) and 1.40 eV for Na on S (+). Where a defect costs more at a greater charge, by these energies it never takes that charge with the Fermi level in the gap. Around the S vacancy (2+), its nearest As (at first 2.26 Å away) moves about 0.55 Å outwards.", "n-type limit: 1.16 eV, counted from the conduction-band bottom into the gap. With the Fermi level there, the Na vacancy (−) costs nothing. This is in the growth that favours n-type doping most, with chemical potentials, counted from the elements at 0 K, of −1.45 eV for Na, 0.00 eV for As and −0.93 eV for S, in equilibrium with elemental As and solid Na₂S from the Materials Project.", "In that growth, with the Fermi level at the conduction-band bottom, the formation energies, in the order in which the acceptors would pin it, are −1.16 eV for the Na vacancy (−), −1.61 eV for Na on As (2−), −1.65 eV for the As vacancy (3−), −1.42 eV for S on Na (3−), −0.29 eV for As on S (−), −0.37 eV for the As vacancy (2−, spin 1/2), 0.00 eV for S on Na (2−, spin 1/2), 0.02 eV for interstitial S (2−), 0.07 eV for the S vacancy (2−), 0.27 eV for Na on As (−, spin 1/2), 0.42 eV for S on Na (−), 1.14 eV for interstitial S (−, spin 1/2) and 2.30 eV for Na on S (−). For a lower form of Na on S (−) and Na on S (3−) there is only a rough estimate from PBEsol, by which each would pin the Fermi level later. Around the Na vacancy (−), its 6 nearest S (at first 3.02 to 3.13 Å away) move about 0.15 Å outwards, its nearest Na (at first 3.40 Å away) moves about 0.2 Å inwards, and its 3 nearest As (at first 3.49 Å away) move about 0.05 Å inwards.", "HSE06 often falls short in a gap this wide. DD-RSH-CAM, a hybrid whose exact exchange follows the crystal's screening in r²SCAN, puts the band edges 4.3 eV apart, by our DFT code and without spin–orbit coupling. With its edges in place of HSE06's, the same defects would give a p-type limit of 0.68 eV and an n-type limit of 1.55 eV. In our tests on four oxides and nitrides, published n-type limits lay within about 0.2 eV of DD-RSH-CAM's, and three p-type ones between the two hybrids'.", "Interstitial As (5+) and interstitial As (4+) are left out, since each doesn't hold that charge here, and takes electrons from the valence band or from distant atoms. The S vacancy (−) is left out, since it doesn't hold that charge here, and gives electrons to the conduction band or to distant atoms. Whether a defect holds a charge was tested only in PBEsol or r²SCAN, so a state that is left out might be held with the Fermi level between r²SCAN's band edge and HSE06's. The p-type limit lies beyond r²SCAN's own band edge, so such a state could pin the Fermi level sooner.", "A self-trapped hole in the perfect crystal, which isn't counted here, costs nothing with the Fermi level 0.67 eV above the valence-band top, so by this method it pins the Fermi level there first.", "A separate study of Na on As found a state at a charge of +2 that isn't counted here. In the same growth it would put the p-type limit at 0.31 eV, so the one that is given may be too hopeful.", "The remaining notes are on the crystal's structure and ground state.", "Learned potentials relaxed some other structures of this formula and put them higher, and DFT didn't calculate them, so one may still be lower."]}, "run_times": {"this_property": ["Our DFT code, r²SCAN single point (28 atoms, 3×3×3 k-mesh): 9 s on 4 vCPUs (Intel Xeon 6975P-C).", "Our DFT code, HSE06 single point with band energies (28 atoms, 3×3×3 k-mesh, bands at 2 k-points): 3.1 min on 16 vCPUs (Intel Xeon).", "Our DFT code, r²SCAN single point with band energies (28 atoms, 32 k-points, bands at 4 k-points): 14 s on 4 vCPUs (AMD EPYC).", "Our DFT code, r²SCAN DFPT Γ-point phonons, permittivity and Born charges with their ground state (28 atoms, 32 k-points, further k-points of its own for the field's response): 88 s on 16 vCPUs (AMD EPYC).", "pydefect, finite-size charge corrections, 112 runs: 2 to 5 s each on 4 vCPUs, summing to 6.5 min.", "Our DFT code, r²SCAN DFPT permittivity and Born charges with their ground state (28 atoms, 32 k-points, further k-points of its own for the field's response): 18 s on 16 vCPUs (AMD EPYC).", "Our DFT code, RPA@r²SCAN dielectric matrix at one q-point with its ground state (28 atoms, 1 k-point, 2,592 empty bands, 100 eV screening cutoff): 1.8 min on 16 vCPUs (Intel Xeon).", "Our DFT code, DD-RSH-CAM single point (28 atoms, 3×3×3 k-mesh): 2.2 min on 16 vCPUs (Intel Xeon).", "Our DFT code, DD-RSH-CAM's screened stand-in single point with band energies (28 atoms, 3×3×3 k-mesh, bands at 2 k-points): 5.5 min on 16 vCPUs (Intel Xeon).", "Its runs, timed or not, include those on the perfect crystal, and any on an element, but not those behind its hull of competing phases."]}}